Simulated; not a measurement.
{"formula": "Fr2CmO3", "space_group": "Cmc2_1", "property": "band gap", "method": {"name": "HSE06, without phonons or spin–orbit coupling", "program": "dft", "known_error": "We have no test on such magnets, and in our tests on four magnetic dioxides of actinides HSE06 missed the measured gap by 0.3 eV on average."}, "notes": ["The least direct gap is taken within one spin.", "HSE06's band edges were sought on its k-mesh, at points where the ground state's bands lie at or near their edges, and where its own levels pointed to a narrower gap. So a place that symmetry doesn't fix is usually taken from those bands, and is only rough.", "HSE06 with spin–orbit coupling isn't set up here for magnets.", "Spin–orbit coupling, which is left out, may change this gap.", "Coordinates of k are in the reciprocal axes of the conventional cell.", "The remaining notes are on the crystal's structure and ground state.", "Nearly all the compounds of Cm and Fr from which the hull is built are copies of like elements' compounds, so a missing competing phase is likelier than usual.", "Without a U, r²SCAN can turn an insulating oxide or halide with moments into a metal.", "r²SCAN can choose the wrong magnetic order in a metal."], "caution": "The crystal's structure or ground state is in some doubt; see the notes after the results.", "structure": {"cell": {"a": 11.823, "b": 7.716, "c": 6.559}, "sites": [["Fr", "8b", 0.163, 0.1377, 0], ["Cm", "4a", 0, 0.4232, 0.4604], ["O", "4a", 0, 0.1585, 0.4108], ["O", "8b", 0.117, 0.4848, 0.7191]], "relaxed_in": "r²SCAN", "starting_structure": "a guess, made by putting other elements into another crystal's structure, with its cell estimated from like compounds, by learned potentials and a fit to DFT's volumes"}, "values": {"band_gap_eV": 0.83, "gap_type": "indirect, but nearly direct", "valence_top_at": "zone-boundary point k = (1, 0, 0)", "conduction_bottom_at": "near k = (0.44, 0, 0)", "least_direct_gap_eV": 0.85, "least_direct_gap_at": "near k = (0.44, 0, 0)", "band_gap_with_spin_orbit_eV": null}, "ground_state": {"method": "r²SCAN", "program": "dft", "energy_above_hull_meV_per_atom": 0, "band_gap_eV": 0.0, "band_gap_with_spin_orbit_eV": 0.0, "magnetic_order": "ferromagnetic", "kind_of_order_is_decided_in_this_method": false}, "notes_on_the_results": {"notes": ["At their nearest, the two edges' k-points lie 0.30 Å⁻¹ apart.", "Both edges belong to the majority spin.", "The structure was relaxed as a metal's, since r²SCAN leaves it no gap.", "The remaining notes are on the crystal's structure and ground state.", "The magnetic order is undecided, since the lowest states are too close to rank with confidence."]}, "run_times": {"this_property": ["HSE06 single point with band energies, 2 runs (12 atoms, 36 k-points, spin-polarised): 16 min (bands at 7 k-points) and 24 min (bands at 11 k-points) on 32 vCPUs (Intel Xeon).", "PBEsol+U single point, 2 runs (12 atoms, 8 k-points, spin-polarised): 21 to 24 s each on 4 vCPUs (Intel Xeon).", "PBEsol+U search for the lowest filling of the orbitals (12 atoms, 8 k-points, spin-polarised, light settings): 18 s on 4 vCPUs (Intel Xeon).", "HSE06 single point (12 atoms, 36 k-points, spin-polarised): 9.3 min on 16 vCPUs (Intel Xeon).", "Together these used 24 vCPU-hours."]}}